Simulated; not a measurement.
{"film": "amorphous In–Ga oxide (In:Ga = 1:5)", "defect": "one added H", "method": "Plane-wave PAW DFT in VASP 6.6.1, with the potentials In_d, Ga_d_GW, Zn, O and H, at 450 eV, in a periodic amorphous cell of about 72 metal atoms, made self-consistent at the one k-point (¼, ¼, ¼). Each run begins with a rough one in PBEsol, which in a charged cell gives a BRMIX warning, as it starts from neutral atoms. Every run is a single point at a structure that r²SCAN relaxed in our DFT code, in a cell that a learned potential had quenched. A defect's structure is a minimum from a search about one site. It needn't be the lowest there, nor its charge the stable one. The cell has one defect for about 100 O, and a uniform background cancels any charge. Its O are matched to the perfect film's by the least movement, which also names any vacant site, and a distance from the defect is from the nearest of that site and its H. r²SCAN and LAK are meta-GGAs, and HSE06 is a screened hybrid. A shift is a core electron's binding energy, as XPS sees it, less its element's mean in the perfect cell. An initial-state shift has no hole, and is that of the depth of r²SCAN's 1s level, for the metals too. A shift with the hole comes from the cost in total energy of taking an electron from one atom's O 1s, In 3d, Ga 2p or Zn 2p shell and out of the cell, while the valence electrons relax, without spin, and the atoms and the other core electrons are held. That cost less the 1s level's depth is set against its mean over eight O, or two atoms of that metal, drawn at random from the perfect cell, and the difference is added to the initial-state shift. A defect's cell is aligned with the perfect one on the levels of the half of the atoms that lie furthest from the defect. The atoms described are any hydroxyl's O, the nearest metal to any H on metal and, where electrons are trapped, the nearby metal or pair of metals whose spheres gain most s electrons in r²SCAN. Beside an H, those must also match the metals that hold the electrons in our DFT code. If that leaves no O or no metal, the most changed one is added, which is that within 4 Å whose 1s level the defect moves most, up or down. In, Ga and Zn count as bonded to O within 2.65, 2.35 and 2.5 Å, and to H within 2.45, 2.2 and 2.25, and H to O within 1.3.", "film's_making": "The film is modelled by 8 cubic, periodic and stoichiometric cells of 180 atoms, with no surface and no hydrogen of their own. A learned potential cooled each from a melt, at 10 K/ps from 1,900 to 700 K, at no pressure. r²SCAN relaxed the cells to zero pressure, though a cube keeps a shear stress of about 1 GPa, and aged them: it put a vacancy (neutral, and +2) or a proton at each O, or a hydride beside each metal atom, relaxed, undid that and relaxed again, and kept any form that was over 0.04 eV lower with no O–O or metal–metal bond. A wider search can still find lower ones. A sputtered or ALD film isn't made so, and its structure may differ.", "known_errors": "An initial-state shift can have the wrong sign beside a defect: in our first 450 or so defects, r²SCAN's hole added 0.4 to 1.0 eV at a hydroxyl, and took 0.3 to 1.0 eV from a metal with trapped electrons, 0.2 ± 0.1 from a hydride's metal and 0.1 ± 0.2 from an O beside a vacancy. Beside a charged defect that was alone, with no free carriers, the shifts would be roughly 0.2 eV higher for each positive charge and lower for each negative one, which can be 100% of them, and that isn't added. The few drawn atoms leave the zero of the shifts with a hole unsure by about 0.04 eV, or 8% of a shift of 0.5 eV. In five defects' cells, a cutoff of 600 eV or four k-points moved r²SCAN's shifts by at most 0.01 eV, or 2% of their mean size. Between gases, such shifts were within about 5% of those of PySCF with all electrons, though each metal had only two or three gases. No larger cell was tried, and no second code has repeated a film.", "lab_check": "Against hydroxyls' measured O 1s shifts in eight crystalline hydroxides and oxyhydroxides, r²SCAN's were 14% (0.16 eV) off on average, mostly too small, which passes our bar of 25%. LAK's and HSE06's were 12% off. In amorphous InGaZnO₄, ZnGa₂O₄ and ZnAl₂O₄, seven separations of O 1s from a metal's line, less the same in that metal's own oxide, were 92% (0.23 eV) off in r²SCAN, which misses that bar, though the sources themselves scatter by 0.1 to 0.3 eV. The shifts of metal–metal bonds in GaSe and InSe had the right sign and were 33% too small, but are too few for a test. No shift at a vacancy or a hydride was checked.", "series": "XPS shifts: added H atoms in amorphous In–Ga oxide (In:Ga = 1:5)", "cell": {"name": "cell 4, site 73", "atoms_with_no_defect": "In12 Ga60 O108", "side_Å": 13.06, "film's_density_g/cm³": 5.5}, "charge": "−1", "hydrogen_is": "H on metal", "atoms_within_4_Å_of_the_defect_or_described_below,_by_their_numbers_in_this_cell,_xyz_in_Å": "H 180: 0.00 0.00 0.00; Ga 42: 0.64 1.12 0.93; In 4: 0.76 -1.80 -1.29; O 144: 0.11 -2.48 0.69; O 80: -1.33 -1.29 -1.87; O 107: 1.56 0.17 2.22; O 108: -0.76 2.19 1.50; O 156: 1.66 2.21 -0.17; O 170: 2.56 -0.83 -0.76; O 76: -1.19 2.26 -1.31; O 73: -2.92 0.43 0.24; Ga 30: -2.14 2.13 0.26; In 3: 0.51 -1.62 2.59; Ga 67: 2.93 1.03 -0.94; Ga 69: -2.93 -0.44 -1.37; Ga 27: 0.63 2.69 -1.74; O 93: 1.73 1.32 -2.51; O 98: -1.52 -1.12 2.80; Ga 61: -3.03 -0.58 1.83; Ga 17: -1.56 -3.22 0.70; O 149: -3.08 -2.17 0.64", "about_this_form": ["This form came from a search for H on metal, which usually isn't the lowest at this charge: in r²SCAN a hydroxyl beside a metal–metal bond is often lower."], "atoms": [{"line": "O 1s of atom 108", "is": "the most changed O within 4 Å", "neighbours_(and_how_many_O_each_metal_has)": "Ga at 1.85 Å (3 O), Ga at 1.86 Å (4 O), Ga at 1.97 Å (5 O)", "from_the_defect_Å": 2.76, "in_the_perfect_film": "Ga at 1.84 Å (4 O), Ga at 1.89 Å (4 O), Ga at 1.91 Å (4 O)", "moved_from_there_Å": 0.23, "initial-state_shift_in_r²SCAN_eV": 0.15, "of_which_the_change_from_the_perfect_film_eV": -0.53, "shift_with_the_hole_eV": {"r²SCAN": 0.19, "LAK": 0.19, "HSE06": 0.18}}, {"line": "Ga 2p of atom 42", "is": "the nearest metal to an H on metal", "neighbours": "O at 1.85, 1.85 and 1.85 Å; H at 1.59 Å; nearest metal Ga at 2.96 Å", "from_the_defect_Å": 1.59, "in_the_perfect_film": "O at 1.81, 1.81, 1.84 and 1.89 Å; nearest metal Ga at 3.03 Å", "moved_from_there_Å": 0.96, "initial-state_shift_in_r²SCAN_eV": -0.07, "of_which_the_change_from_the_perfect_film_eV": -0.37, "shift_with_the_hole_eV": {"r²SCAN": -0.24, "LAK": -0.23, "HSE06": -0.27}}], "other_atoms_within_4_Å": {"columns": "the atom (and its neighbours), its distance from the defect in Å, its initial-state shift in r²SCAN, and the change in that from the perfect film, in eV", "rows": ["In 4 (5 O and 1 H, was 5 O) 2.34 0.47 0.05", "O 144 (In2Ga) 2.57 -0.08 -0.08", "O 80 (InGa2) 2.63 0.09 0.07", "O 107 (InGa2) 2.72 0.26 -0.17", "O 156 (Ga3) 2.77 -0.08 -0.16", "O 170 (InGa2) 2.80 0.17 -0.12", "O 76 (Ga3) 2.87 -0.26 0.01", "O 73 (Ga3) 2.96 0.40 -0.06", "Ga 30 (4 O) 3.03 0.17 -0.15", "In 3 (5 O) 3.10 -0.05 -0.01", "Ga 67 (5 O) 3.25 -0.18 -0.05", "Ga 69 (4 O) 3.27 0.02 0.00", "Ga 27 (5 O) 3.27 -0.39 0.10", "O 93 (Ga3) 3.32 0.01 0.01", "O 98 (InGa2) 3.37 -0.06 -0.01", "Ga 61 (5 O) 3.59 -0.18 0.01", "Ga 17 (4 O) 3.65 -0.28 -0.05", "O 149 (InGa2) 3.82 -0.63 0.03"]}, "initial-state_shifts_in_r²SCAN_of_the_cell's_108_O": {"mean_change_from_the_perfect_film_of_the_11_within_4_Å_eV": -0.09, "greatest_eV": {"here": 0.78, "at_the_same_sites_in_the_perfect_film": 1.01}, "number_over_+0.8_eV": {"here": 0, "at_the_same_sites_in_the_perfect_film": 3}}, "rough_addition_to_the_shifts_beside_the_defect_if_it_were_alone,_with_no_background_or_free_carriers,_as_a_point_charge_in_the_film's_calculated_static_permittivity_eV": -0.22, "mean_seconds_for_one_hole_on_16_vCPUs,_with_the_last_two_starting_from_r²SCAN's_orbitals": {"the start in PBEsol": 267, "r²SCAN": 432, "LAK": 474, "HSE06": 2838}, "run_times": ["r²SCAN ground state, with core levels and field gradients, in VASP, 2 runs (180 to 181 atoms): 686 to 882 s each on 16 vCPUs (AMD EPYC, Intel Xeon).", "single points with a core hole in r²SCAN, then LAK, then HSE06, in VASP, 2 runs (181 atoms): 3,529 to 4,497 s each on 16 vCPUs (AMD EPYC).", "LAK ground state, with core levels and field gradients, in VASP (181 atoms): 756 s on 16 vCPUs (Intel Xeon).", "HSE06 ground state, with core levels and field gradients, in VASP (181 atoms): 2,811 s on 16 vCPUs (AMD EPYC)."]}